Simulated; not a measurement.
{"formula": "KNa2ZrF8", "space_group": "P2/m", "property": "effective masses", "method": {"name": "r²SCAN without spin–orbit coupling or phonons, as the bare bands' conductivity masses, averaged over each edge's carriers at 300 K", "program": "The DFT code and BoltzTraP2 26.3.1"}, "notes": ["A carrier's mass is the harmonic mean over directions.", "The distance to the next band is the least at one k-point, among the states within 0.1 eV of the edge.", "The moments are held in their order, which a real crystal may have lost at 300 K. Another order, even of nearly the same energy, can halve or double a heavy mass.", "Values are capped at 50 mₑ. A heavier mass is only rough, and the interpolation's noise can make it far too light.", "The remaining notes are on the crystal's structure and ground state.", "Where the moments lie on non-metals, the gap in r²SCAN can be far narrower than a hybrid functional's.", "r²SCAN can choose the wrong magnetic order, or give one to a crystal that really has none."], "caution": "Some of these results are doubtful; see the notes after them.", "structure": {"cell": {"a": 4.72, "b": 7.487, "c": 5.26, "beta": 90.2}, "sites": [["K", "1a", 0, 0, 0], ["Na", "2l", 0.5, 0.2685, 0.5], ["Zr", "1b", 0, 0.5, 0], ["F", "2m", 0.209, 0, 0.5315], ["F", "2n", 0.2483, 0.5, 0.6875], ["F", "4o", 0.2356, 0.3022, 0.1513]], "relaxed_in": "r²SCAN", "starting_structure": "a calculated one from the Alexandria database"}, "values": {"electron_mass_mₑ": 32, "electron_masses_by_direction_mₑ": {"along a": 11, "along c": "over 50", "along b": "over 50"}, "electron_density_of_states_mass_mₑ": 21, "effective_density_of_conduction_states_at_300_K_per_cm3": 2.5e+21, "distance_to_the_next_conduction_band_of_its_spin_eV": "over 5", "hole_mass_mₑ": 31, "hole_masses_by_direction_mₑ": {"along a": 11, "along b": "over 50", "along c": "over 50"}, "hole_density_of_states_mass_mₑ": 22, "effective_density_of_valence_states_at_300_K_per_cm3": 2.6e+21, "distance_to_the_next_valence_band_of_its_spin_eV": 0.0}, "ground_state": {"method": "r²SCAN", "program": "dft", "energy_above_hull_meV_per_atom": 60, "magnetic_order": "antiferromagnetic"}, "notes_on_the_results": {"notes": ["Electrons: 10.7 mₑ along a, 1400 along c and 60000 along b, with a harmonic mean of 31.7. Their density-of-states mass, with all bands and valleys, is 21.2 mₑ. At the edge's own wavevector, the next band of its spin lies 5.29 eV higher. Among the states within 0.1 eV of the edge, that vertical distance falls to about 5.12 eV.", "Holes: 10.8 mₑ along a, 340 along b and 370 along c, with a harmonic mean of 30.6. Their density-of-states mass, with all bands and valleys, is 22.2 mₑ. At the edge's own wavevector, the next band of its spin lies 0.06 eV lower. Among the states within 0.1 eV of the edge, that vertical distance falls to zero.", "The gap of these bands, 2.41 eV, is well under HSE06's, 4.24, so their edges may be other states than the real ones, or have other shapes.", "The magnetic cell is twice as large as the crystal's primitive cell. That folds the bands, so the next band can be the same one, brought from another wavevector.", "The remaining notes are on the crystal's structure and ground state.", "Started from a learned potential's guess instead, DFT relaxes the crystal into another form, with space group P2/m and 15.97 Å³ per atom, which is 12 meV per atom lower, and which the energy above the hull doesn't count."], "on_the_method": {"known_error": "We have no test on magnets or on bands as narrow as its electrons' and holes', whose masses depend strongly on the functional, and whose real carriers often hop as small polarons."}}, "run_times": {"this_property": ["r²SCAN single point with band energies, 5 runs (24 atoms, 120 k-points, spin-polarised): from 19 s (bands at 2 k-points) to 3.2 min (bands at 320 k-points) on 16 vCPUs (Intel Xeon), summing to 8.0 min.", "BoltzTraP2, band interpolation and Boltzmann transport (24 atoms, 32 bands, 204 irreducible k-points): 11 s on 4 vCPUs (AMD EPYC).", "Together these used 2.1 vCPU-hours."]}}